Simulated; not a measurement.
{"formula": "Mg2NiAg", "space_group": "P4/mmm", "property": "relaxed structure and formation energy", "method": {"name": "r²SCAN", "program": "dft", "known_error": "On magnetic metals in our tests, it missed measured formation enthalpies by 0.08 eV per atom and volumes by 2% on average. Its competing phases and elements may have used any of our builds. Put on one zero, their energies agreed within 0.13 meV per atom in nine of ten, but about one magnetic run in fifty ended in another state."}, "notes": ["A learned potential took the relaxation's first steps, and DFT finished it. No distortion of lower symmetry was looked for, except any that an order of spins or orbitals brings, so the crystal may be unstable against one.", "The hull is built from a list of measured and predicted phases of these elements, in the same method. Most of those were relaxed by a learned potential and then loosely by DFT, which in a few left the potential's cell as it was.", "In our tests the cohesive energies of 22 transition metals missed by 0.4 eV per atom on average, and a compound carries its elements' errors in proportion.", "The states at the Fermi level are averaged over about 0.1 eV.", "The formation energy is relative to hcp Mg, ferromagnetic fcc Ni and fcc Ag."], "caution": "Some of these results are doubtful; see the notes after them.", "structure": {"cell": {"a": 4.497, "c": 3.149}, "sites": [["Mg", "2e", 0, 0.5, 0.5], ["Ni", "1a", 0, 0, 0], ["Ag", "1c", 0.5, 0.5, 0]], "relaxed_in": "r²SCAN", "before_relaxation": {"source": "a calculated one from the Alexandria database", "space_group": "P4/mmm", "cell": {"a": 4.583, "c": 3.121}, "sites": [["Mg", "2e", 0, 0.5, 0.5], ["Ni", "1a", 0, 0, 0], ["Ag", "1c", 0.5, 0.5, 0]]}}, "values": {"formation_energy_eV_per_atom": -0.092, "energy_above_hull_meV_per_atom": 86, "cohesive_energy_eV_per_atom": 2.83, "band_gap_eV": 0.0, "states_at_fermi_level_per_eV_per_atom": 0.43, "unenhanced_sommerfeld_coefficient_mJ_per_K2_per_mol_of_atoms": 1.01, "density_g_per_cm3": 5.61, "volume_Å3_per_atom": 15.92, "magnetic_order": "ferromagnetic", "kind_of_order_is_decided_in_this_method": false, "net_moment_μB_per_formula_unit": 0.25, "dimensions_of_bonding": 3, "is_polar": false, "nearest_neighbours_Å": {"Mg–Ag": 2.74, "Mg–Ni": 2.74}, "neighbours": {"Mg": "4 Ni at 2.74 Å, 4 Ag at 2.74 Å and 6 Mg (2 at 3.15 and 4 at 3.18 Å)", "Ni": "8 Mg at 2.74 Å, 2 Ni at 3.15 Å and 4 Ag at 3.18 Å", "Ag": "8 Mg at 2.74 Å, 2 Ag at 3.15 Å and 4 Ni at 3.18 Å"}, "lowest_mixture_of_other_formulas": [{"formula": "MgAg", "space_group": "Pm-3m", "share_of_atoms": 0.5, "formation_energy_eV_per_atom": -0.211, "structure_is_from": "the Materials Project"}, {"formula": "Mg2Ni", "space_group": "P6_222", "share_of_atoms": 0.25, "formation_energy_eV_per_atom": -0.123, "structure_is_from": "the Materials Project"}, {"formula": "MgNi2", "space_group": "P6_3/mmc", "share_of_atoms": 0.25, "formation_energy_eV_per_atom": -0.167, "structure_is_from": "the Materials Project"}], "energy_above_that_mixture_meV_per_atom": 86}, "notes_on_the_results": {"notes": ["Another state ties with parallel spins, which are shown by convention.", "Another structure of this formula, one built by analogy with a form of Mg₂PdAg, in space group P4/mmm too but with its atoms arranged differently, lies 42 meV per atom below the crystal. That structure has a formation energy of −0.134 eV per atom and 15.9 Å³ per atom, and is listed with 4 atoms in its primitive cell. On its own mesh of k-points, that structure's gap is zero in r²SCAN.", "The magnetic order is undecided, since the lowest states are too close to rank with confidence. DFT often gives a metal weak moments that the real one lacks, so this one's may not be real."]}, "run_times": {"relaxation_and_ground_state": ["The learned potential PET-OMat, first guess at the structure, which DFT may not use (4 atoms): 6 s on 4 vCPUs (AMD EPYC).", "r²SCAN single point, 12 runs: from 7 s (4 atoms, 504 k-points, light settings) to 31 s (8 atoms, 256 k-points, spin-polarised, light settings) on 4 vCPUs (Intel Xeon), summing to 3.2 min.", "r²SCAN single point, 3 runs (8 atoms, 1,664 k-points, spin-polarised): 34 to 53 s each on 16 vCPUs (Intel Xeon), summing to 2.1 min.", "r²SCAN relaxation, 2 runs (4 atoms, 588 k-points, spin-polarised, 9 steps): 32 to 58 s each on 4 vCPUs (Intel Xeon).", "r²SCAN relaxation, 4 runs (4 atoms): from 16 s (3,240 k-points, 6 steps) to 42 s (3,240 k-points, spin-polarised, 7 steps) on 16 vCPUs, summing to 1.9 min.", "r²SCAN single point with band energies (4 atoms, 3,328 k-points, bands at 312 k-points, spin-polarised): 23 s on 16 vCPUs (Intel Xeon).", "Together these used 91 vCPU-minutes."]}}